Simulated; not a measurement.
{"material": "amorphous Si₇₄B₂₁Zr₅ oxide", "nominal_atomic_percent": {"B": 7.25, "O": 65.46, "Si": 25.56, "Zr": 1.73}, "how_its_cells_were_made": "The learned potential PET-MAD-S 1.6 cooled 6 melts of about 101 atoms (starting temperature 4400 to 4500 K) at 120 K/ps, with its pressure corrected to DFT's, to 45% of their starting temperature, and then to 300 K in a few ps. VASP, in r²SCAN+rVV10 without spin, then relaxed each glass's atoms and volume at 0 K. Springs kept the hot anions from pairing. So fast a quench leaves more disorder than a real glass has, and the composition may really crystallise or unmix.", "caution": "Some of these results are doubtful; see the notes after them.", "cells": 6, "density": {"method": "The volume that VASP's r²SCAN+rVV10 gave after the learned potential's quench.", "known_error": "It was 4% from the measured density (root mean square) in 45 oxide glasses and dense films.", "caution": "Some of these results are doubtful; see the notes after them.", "g_per_cm3": 2.29, "notes_on_the_results": {"caution": ["In cell 4, 13% of the volume lies over 2.2 Å from any atom, where another cell of this glass has 3%. Such holes can put the density, the conductivity and the dielectric constants far under a dense film's."]}}, "thermal_conductivity": {"method": "Calculated by the harmonic theory of Allen and Feldman, in r²SCAN+rVV10 without spin, by our plane-wave PAW DFT code. That relaxed each cell's atoms again at its volume, to 0.003 eV/Å, and found its force constants by perturbation theory, at 500 eV and Γ. They were interpolated to 4×4×4 wavevectors, with the long-ranged forces of the Born charges. A mode's diffusivity sums its couplings to the others by the heat flux, and we gave that sum's delta function a Gaussian's standard deviation of 1.5 to 1.6 meV, which is four spacings of the lower half of the modes. The modes have Bose–Einstein statistics, and the structure is frozen at every temperature. Anharmonicity, the long free paths of sound waves, any electrons' heat and a film's interfaces are left out.", "known_error": "It usually reads low, and it failed its check on films. For about 55 bulk oxide glasses at room temperature, it gave a median 0.8 of the measured value, and 0.65 to 1.1 for eight in ten. About a quarter of those were measured as diffusivities, which we multiplied by our own heat capacities. For 19 oxide and nitride films the median was 0.8 too, but that range was 0.5 to 1.6, and it predicted the changes between one laboratory's films no better than assuming none. In–Zn and In–Ga–Zn oxides read 0.45 to 0.75, and no oxide of Hf or Zr could be checked. Other temperatures are nearly unchecked, and the cold values can be much lower still, as Si₃N₄'s was at 100 K.", "numerical_tests": "In tests on three to fourteen oxide cells each, other k-points, a higher cutoff or HSE06 moved the value at 300 K by under 2%. Twice the atoms moved Al₂O₃'s by 2%, and SiO₂'s by −1 ± 8%. VASP's force constants, with our own sum, agreed within 3% in two cells.", "at_300_k_w_per_m_k": 0.777, "its_standard_error_over_the_cells": 0.05, "by_cell_at_300_k_w_per_m_k": {"1": 0.764, "2": 0.729, "3": 0.956, "4": 0.634, "5": 0.853, "6": 0.73}, "thermal_diffusivity_at_300_k_mm2_per_s": 0.467, "by_temperature_w_per_m_k": {"100 K": 0.398, "150 K": 0.543, "200 K": 0.645, "250 K": 0.72, "300 K": 0.777, "400 K": 0.859, "500 K": 0.911, "600 K": 0.946}}, "minimum_thermal_conductivity": {"method": "Cahill and Pohl's formula, for comparison, with the speeds of sound from Voigt's averages of VASP's r²SCAN+rVV10 elastic constants. For those a learned potential proposed how the ions follow a strain.", "known_error": "For about 75 oxides and nitrides, the value at 300 K was a median 1.0 times the measured one, and 0.7 to 1.6 for eight in ten. Such cells' Young's moduli average about a fifth under the measured ones, so the speeds are probably a tenth low.", "longitudinal_and_transverse_speeds_km_per_s": [5.4, 3.08], "at_300_k_w_per_m_k": 0.96, "at_high_temperature_w_per_m_k": 1.1}, "thermodynamics": {"method": "Our harmonic sums over the same r²SCAN+rVV10 modes of our DFT code, at constant volume.", "known_error": "They weren't checked against measurements. They leave out anharmonicity, expansion, the glass transition and the configurational entropy.", "heat_capacity_j_per_g_k": {"100 K": 0.267, "150 K": 0.411, "200 K": 0.533, "250 K": 0.637, "300 K": 0.726, "400 K": 0.864, "500 K": 0.961, "600 K": 1.03}, "vibrational_entropy_at_300_k_j_per_k_and_mole_of_atoms": 14.3, "zero_point_energy_mev_per_atom": 108.0}, "vibrations": {"method": "Our sums over the same harmonic r²SCAN+rVV10 modes and Allen–Feldman diffusivities of our DFT code, with the cells pooled. A participation ratio is 1 where all atoms share a mode's energy equally.", "known_error": "They weren't checked against measurements. In four cells of various glasses, VASP's wavenumbers agreed within about 5 cm⁻¹ (root mean square). So small a cell describes the lowest band poorly, and overstates a localised mode's participation ratio.", "columns": ["per cent of the modes", "their mean diffusivity in mm²/s", "per cent of the conductivity at 300 K", "their mean participation ratio at Γ", "per cent of the infrared intensity at Γ, by the Born charges of every cell"], "by_wavenumber_per_cm": {"0 to 100": [7.1, 0.802, 20.8, 0.42, 0.1], "100 to 200": [11.2, 0.686, 27.2, 0.47, 0.2], "200 to 300": [11.0, 0.508, 18.5, 0.45, 0.7], "300 to 400": [11.9, 0.4, 14.0, 0.46, 3.1], "400 to 500": [10.6, 0.308, 8.4, 0.43, 8.4], "500 to 600": [5.9, 0.239, 3.0, 0.33, 2.8], "600 to 700": [6.4, 0.247, 2.7, 0.26, 3.3], "700 to 800": [5.6, 0.301, 2.4, 0.29, 3.6], "800 to 900": [5.8, 0.139, 0.9, 0.2, 5.0], "900 to 1000": [5.1, 0.099, 0.4, 0.14, 13.3], "1000 to 1100": [6.9, 0.174, 0.7, 0.17, 26.5], "1100 to 1200": [6.2, 0.233, 0.7, 0.18, 12.7], "1200 to 1300": [2.0, 0.12, 0.1, 0.08, 3.6], "1300 to 1400": [2.5, 0.194, 0.1, 0.07, 10.5], "1400 to 1500": [1.7, 0.212, 0.1, 0.07, 5.6], "1500 to 1600": [0.1, 0.256, 0.0, 0.02, 0.4], "2000 to 2100": [0.1, 0.037, 0.0, 0.02, 0.3]}}, "dielectric_response": {"method": "Perturbation theory in r²SCAN+rVV10 by our DFT code, on a shifted 2×2×2 mesh, with the ions' part from the harmonic modes at Γ. One soft mode can dominate that part in a cell, so these are medians over every cell.", "known_error": "These weren't themselves checked against measurements. In 356 oxide cells both constants were a median 2% above those of a method in VASP, whose static constant erred by about 25% against measured oxides. That one was 1.6 to 1.8 times too high for five of nine films with much La or Zr, and only 0.4 to 0.6 of the four highest measured constants, those of Nb₂O₅, SrTa₂O₆, LaLuO₃ and a bismuth borate.", "electronic_dielectric_constant": 2.25, "static_dielectric_constant": 4.16, "mean_born_charges_e": {"B": 2.26, "O": -1.64, "Si": 3.26, "Zr": 4.03}}, "notes_on_the_results": {"caution": ["In these cells, as last relaxed in r²SCAN+rVV10 by our DFT code, boron has only two neighbours within 2 Å at 1 of 44 sites. The learned potential's fast quench often leaves such atoms, which a real glass needn't have. In r²SCAN+rVV10, cells with them typically have a harmonic mode at 1,800 to 2,100 cm⁻¹, which cells without them lack."]}, "run_times": ["r²SCAN+rVV10 relaxation, perturbation theory with a field and Allen–Feldman sums in our DFT code, 6 runs (96 to 104 atoms): 335 to 730 s each on 16 vCPUs (AMD EPYC)."]}